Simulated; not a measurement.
{"formula": "AgBi(SO4)2", "space_group": "R-3", "property": "Seebeck coefficient against doping and temperature", "of": {"carriers": "electrons"}, "method": {"name": "Boltzmann equation at a constant relaxation time, on HSE06's bands with spin–orbit coupling, as our own script fitted them to its levels and r²SCAN's", "program": "The DFT code and BoltzTraP2 26.3.1", "known_error": "In our only tests with gaps over 1 eV in r²SCAN, on three oxides and TiCoSb, whose gaps reach 2.2 eV, it fell short of all 14 measured coefficients, typically by a third."}, "notes": ["BoltzTraP2 interpolated the bands from 157 k-points that symmetry leaves distinct, and misses further points near the edges by about 1 meV.", "Each mass is that of one parabolic band with as many electrons and the same conductivity or Seebeck coefficient.", "The values without an axis are for grains of all orientations side by side.", "While one sign of carrier conducts, the coefficient depends on how the relaxation time changes with energy, and not on its length. The second set of values has scattering in proportion to the density of states, which in doped crystals missed measurements by more, nearly always falling short, and sometimes had the wrong sign.", "The highest power factor is sought among the dopings of 10¹⁷ to 10²¹ per cm³ that give the coefficient the carriers' own sign, and leave the Fermi level within 0.5 eV of the gap.", "Doping only moves the Fermi level in the static crystal's bands, which is crude at 10²¹ per cm³. Phonon drag and polarons are left out, and whether the crystal can be so doped or so heated isn't calculated.", "The remaining notes are on the crystal's structure and ground state.", "r²SCAN puts Cu's and Ag's filled d levels too high, so such a compound's gap is typically 0.8 to 1.5 eV too narrow, and can close.", "With spin–orbit coupling a gap in r²SCAN is usually too narrow, so it needn't be nearer the real one than the gap without."], "caution": "Some of these results are doubtful; see the notes after them.", "values": {"net_doping_per_cm3": [1e+18, 1e+19, 1e+20, 1e+21], "seebeck_coefficient_microvolt_per_K": {"300 K": [-570, -373, -188, -56], "600 K": [-683, -485, -289, -110], "900 K": [-735, -536, -339, -144]}, "seebeck_coefficient_with_scattering_by_density_of_states_microvolt_per_K": {"300 K": [-498, -302, -117, 30], "600 K": [-614, -416, -220, -35], "900 K": [-677, -479, -281, -84]}, "seebeck_coefficient_by_axis_microvolt_per_K": {"a": {"300 K": [-573, -376, -192, -62], "600 K": [-686, -488, -293, -113], "900 K": [-737, -538, -340, -145]}, "c": {"300 K": [-559, -362, -174, -28], "600 K": [-669, -471, -276, -99], "900 K": [-727, -529, -331, -139]}}, "conductivity_over_relaxation_time_1e18_per_ohm_m_s": {"300 K": [0.012, 0.11, 1.0, 5.0], "600 K": [0.0048, 0.048, 0.45, 2.9], "900 K": [0.0025, 0.025, 0.24, 1.8]}, "conductivity_over_relaxation_time_by_axis_1e18_per_ohm_m_s": {"a": {"300 K": [0.013, 0.13, 1.2, 6.1], "600 K": [0.0057, 0.057, 0.54, 3.6], "900 K": [0.003, 0.03, 0.29, 2.2]}, "c": {"300 K": [0.0083, 0.082, 0.72, 2.7], "600 K": [0.0031, 0.031, 0.29, 1.7], "900 K": [0.0015, 0.015, 0.15, 1.1]}}, "fermi_level_above_the_conduction_band_bottom_eV": {"300 K": [-0.11, -0.05, 0.02, 0.12], "600 K": [-0.31, -0.19, -0.07, 0.07], "900 K": [-0.54, -0.36, -0.18, 0.01]}, "conductivity_mass_in_electron_masses": {"300 K": [2.4, 2.5, 2.8, 5.6], "600 K": [5.8, 5.9, 6.2, 9.6], "900 K": [11, 11, 12, 15]}, "seebeck_mass_in_electron_masses": {"300 K": [1.8, 1.8, 1.9, 1.9], "600 K": [2.2, 2.2, 2.2, 2.0], "900 K": [2.2, 2.2, 2.1, 1.9]}, "highest_power_factor_over_relaxation_time_1e10_W_per_m_K2_s": {"300 K": 3.7, "600 K": 4.9, "900 K": 4.3}, "doping_at_that_power_factor_per_cm3": {"300 K": 1e+20, "600 K": 3e+20, "900 K": 5e+20}, "seebeck_coefficient_at_that_power_factor_microvolt_per_K": {"300 K": -163, "600 K": -190, "900 K": -199}, "gap_of_these_bands_eV": 4.21}, "structure": {"cell": {"a": 5.037, "c": 21.271}, "sites": [["Ag", "3a", 0, 0, 0], ["Bi", "3b", 0, 0, 0.5], ["S", "6c", 0, 0, 0.2568], ["O", "6c", 0, 0, 0.3247], ["O", "18f", 0.0277, 0.2907, 0.7684]], "relaxed_in": "r²SCAN", "starting_structure": "a calculated one from the Alexandria database"}, "ground_state": {"method": "r²SCAN", "program": "dft", "energy_above_hull_meV_per_atom": 32, "magnetic_order": "none"}, "notes_on_the_results": {"notes": ["The bands are r²SCAN's, corrected by a fit to HSE06's own levels at 64 k-points. Near the edges the fit misses a point that is left out of it by about 10 meV, on average.", "The bands have a gap of 4.21 eV, against a gap of 3.13 eV in r²SCAN with spin–orbit coupling.", "Within 0.3 eV of their bottom, the conduction bands have minima at the zone-boundary point k = (0, 0, 1.5) (one valley). Here k is in the reciprocal axes of the conventional cell. Near the valence band's top the fit misses one of HSE06's own levels by 46 meV. Valleys with a barrier of under 15 meV between them count as one."]}, "run_times": {"this_property": ["r²SCAN+SOC single point with band energies, 4 runs (12 atoms, 81 k-points): from 10 s (bands at 5 k-points) to 46 s (bands at 105 k-points) on 16 vCPUs (Intel Xeon), summing to 89 s.", "Gaussian-process model of a hybrid's correction to the bands, 4 runs: 1 to 2 s each on 4 vCPUs (Intel Xeon), summing to 6 s.", "HSE06+SOC single point with band energies, 3 runs (12 atoms, 25 k-points, light settings): from 1.7 min (bands at 18 k-points) to 2.7 min (bands at 23 k-points) on 16 vCPUs (Intel Xeon), summing to 6.6 min.", "BoltzTraP2, band interpolation and Boltzmann transport (12 atoms, 9 bands, 157 irreducible k-points): 5 s on 4 vCPUs (Intel Xeon).", "BoltzTraP2, band interpolation and search for valleys (12 atoms, 9 bands, 157 irreducible k-points): 3 s on 4 vCPUs (Intel Xeon).", "Together these used 2.2 vCPU-hours."]}}